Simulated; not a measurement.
{"formula": "AgCuPuS3", "space_group": "P-1", "property": "orbital make-up of the electronic states", "method": {"name": "r²SCAN, with Löwdin's projections of the states", "program": "our DFT code", "known_error": "In our tests on 61 crystals, our DFT code and VASP agreed within 0.05 eV on a centre and 1 point on a share nine times in ten, but another choice of orbitals often changes a share by 10 to 60% of itself, and typically moves a centre by 0.1 eV, or by 0.3 for an early metal's d and 0.7 for a metal's p."}, "notes": ["Our DFT code projects the states on free atoms' orbitals, made orthogonal by Löwdin's method, and our own script averages over energy, so counts and shares are approximate.", "A shell's centre is the mean energy of the middle 80% of its filled states, over all its element's atoms, and its marks are the means around their 10% and 90% points. Its count includes its share of the bonds, so a formally empty shell has one too.", "Energies are from the Fermi level, and states are counted down to −12 eV, or −17 for Pu 6d and S 3p. A shell may have gaps between its marks, so its centre is a mean and needn't be a level. Weight in a distant band can pull a mark far out, and the centre too.", "In reality the 5f states of Pu are much changed by spin–orbit coupling and by correlation, which are left out, so their figures are only a rough guide.", "Densities of states are of both spins, and are converged to about 5%, except beside narrow peaks and in dips. Those at the Fermi level are averaged over about 0.1 eV, so beside a steep edge they take in its tail.", "The rest of the states lies in shells that aren't named, such as most elements' outer s, or in no orbital, as between the atoms. Most metals' empty p shells aren't projected on, so their neighbours' counts and shares take in part of that weight.", "The d shell of Pu is wide enough to take in part of the neighbours' states, so its weight in the filled states and at the Fermi level can be too high.", "The remaining notes are on the crystal's structure and ground state.", "The crystal's structure is within 0.1 Å of space group C2/m.", "A partly filled 5f shell has several states in r²SCAN, and a calculation can end in one that is up to 0.1 eV per atom above the lowest, with another gap and another ranking of the magnetic orders. An order of the 5f electrons can distort a crystal far more here than it really does: in our tests it strained a cubic one by 3.5%.", "r²SCAN puts the filled 5f levels of plutonium too high and the empty ones too low, which can close a gap, and then makes its magnetic order unreliable.", "r²SCAN can give a metal moments that are too large, or that the real one lacks, and can choose the wrong order."], "caution": "The crystal's structure or ground state is in some doubt; see the notes after the results.", "structure": {"cell": {"a": 3.971, "b": 7.99, "c": 10.114, "alpha": 71.11, "beta": 78.74, "gamma": 75.69}, "sites": [["Ag", "2i", 0.0566, 0.2893, 0.1001], ["Cu", "2i", 0.2478, 0.422, 0.5826], ["Pu", "2i", 0.262, 0.8087, 0.167], ["S", "2i", 0.1247, 0.4344, 0.8178], ["S", "2i", 0.1685, 0.7201, 0.4436], ["S", "2i", 0.3509, 0.9259, 0.8713]], "relaxed_in": "r²SCAN", "starting_structure": "a calculated one from the Alexandria database"}, "values": {"filled_shells": {"Ag 4d": {"electrons_per_atom": 9.8, "centre_eV": -4.06, "lower_mark_eV": -5.3, "upper_mark_eV": -2.3}, "Cu 3d": {"electrons_per_atom": 9.6, "centre_eV": -2.52, "lower_mark_eV": -4.2, "upper_mark_eV": -1.0}, "Pu 6d": {"electrons_per_atom": 2.3, "centre_eV": null, "lower_mark_eV": null, "upper_mark_eV": -1.7}, "Pu 5f": {"electrons_per_atom": 5.2, "centre_eV": -1.54, "lower_mark_eV": -2.7, "upper_mark_eV": -0.6}, "S 3p": {"electrons_per_atom": 4.6, "centre_eV": -3.35, "lower_mark_eV": -5.4, "upper_mark_eV": -1.0}}, "states_at_the_fermi_level_per_eV_per_atom": 0.39, "mean_states_per_eV_per_atom_in_ranges_from_the_fermi_level": {"−1.5 to 0 eV": 0.76, "−0.3 to 0 eV": 0.26, "0 to 0.3 eV": 0.74, "0 to 1.5 eV": 0.34}, "shares_at_the_fermi_level_percent": {"Pu 5f": 73, "S 3p": 14, "Cu 3d": 9, "Pu 6d": 2, "Ag 4d": 1, "the rest": 2}, "states_at_the_fermi_level_per_eV_per_atom_of_its_element": {"Ag 4d": 0.015, "Cu 3d": 0.21, "Pu 6d": 0.048, "Pu 5f": 1.69, "S 3p": 0.1}}, "ground_state": {"method": "r²SCAN", "program": "our DFT code", "energy_above_hull_meV_per_atom": 41, "magnetic_order": "ferromagnetic", "kind_of_order_is_decided_in_this_method": false}, "notes_on_the_results": {"notes": ["Part of Pu 6d lies far down, among the s bands, which pull its lower mark down to −13.3 eV, and can pull its centre too, which comes out at −5.36 eV, so neither is given as a value.", "Within 1.5 eV of the Fermi level the density of states, per eV and atom and averaged over about 0.1 eV, is highest (1.50) at the lower end of that range. Unaveraged, it is under 0.002, as in a gap or a very light band, from about +1.21 to +1.46 eV.", "The remaining notes are on the crystal's structure and ground state.", "The crystal's relaxation began in space group P2_1/m with 12 atoms in the primitive cell, and didn't keep that symmetry.", "The ground state's moments on plutonium are the spins alone, without the orbital moments that spin–orbit coupling brings. The real moments on plutonium, and their order, may be quite different, or they may vanish.", "The magnetic order is undecided, since an order that lay near or below parallel spins in rougher runs has no final run on this structure."]}, "run_times": {"this_property": ["Our DFT code, r²SCAN single point with density of states (24 atoms, 100 k-points, 567-point k-mesh for the density of states, spin-polarised): 15 min on 16 vCPUs (Intel Xeon)."]}}